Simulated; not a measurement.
{"formula": "BeAlSiO4(OH)", "space_group": "P2_1/c", "property": "the elastic constants, and the bulk, shear and Young's moduli", "method": {"name": "small strains, starting from the crystal as relaxed in LAK", "program": "VASP 6.6.1", "run_in": "LAK", "as_run": ["VASP strained the relaxed crystal, in LAK."], "in_general": "The cell is strained slightly along each independent direction, its atoms are relaxed, and the elastic constants are read from the stresses, in the ground state's own method and magnetic order. The moduli are Hill's means for a dense polycrystal at 0 K. They say how a perfect crystal gives at first, and nothing of when it yields or breaks. Our DFT code, VASP or ABINIT gives the forces and stresses, and our own scripts fit the constants to them. Outside our DFT code they also relax the atoms, and they correct VASP's stress for its cutoff."}, "notes": ["VASP strained the relaxed crystal, in LAK."], "caution": "Some of these results are doubtful; see the notes after them.", "structure": {"cell": {"a": 4.638, "b": 14.367, "c": 4.791, "beta": 100.33}, "sites": [["Be", "4e", 0.0434, 0.1991, 0.3252], ["Al", "4e", 0.4563, 0.5551, 0.249], ["H", "4e", 0.511, 0.2046, 0.4772], ["Si", "4e", 0.036, 0.6005, 0.6781], ["O", "4e", 0.0248, 0.6998, 0.844], ["O", "4e", 0.151, 0.623, 0.3808], ["O", "4e", 0.2633, 0.5328, 0.8815], ["O", "4e", 0.2883, 0.0531, 0.8992], ["O", "4e", 0.3798, 0.1683, 0.3402]], "relaxed_in": "LAK", "starting_structure": "a measured one from the Crystallography Open Database"}, "values": {"bulk_modulus_in_GPa": null, "shear_modulus_in_GPa": null, "Young's_modulus_in_GPa": null}, "notes_on_the_results": {"notes": ["Stiffness: no reliable result. Two cells with opposite strains lie on average 0.05 meV per atom lower than they would if their stress were linear in the strain, so the stresses give no reliable elastic constants. That happens where the atoms are about to shift off their places, and any strain of that kind tips them.", "A linear fit to the stresses all the same gives, in GPa, C₁₁ = 302, C₁₂ = 88.7, C₁₃ = 107, C₂₂ = 271, C₂₃ = 82.6, C₃₃ = 334, C₄₄ = 111, C₅₅ = 119, C₆₆ = 83.4, C₁₅ = 18.9, C₂₅ = 17.5, C₃₅ = −9.5, C₄₆ = 13.1 (atoms relaxed under strains of about 1%, x along a and y in the plane of a and b). Hill's mean of those gives a bulk modulus of 161 GPa and a shear modulus of 103 GPa. These numbers may be far off, and don't count as results."]}, "run_times": {"this_calculation": ["The learned potential PET-OMat, finite-difference Hessian to precondition DFT's relaxation, 9 runs (36 atoms): 12 to 17 s each on 4 vCPUs (AMD EPYC), summing to 2.2 min.", "VASP, LAK relaxation in a fixed cell for the elastic constants, 5 runs (36 atoms, 72 k-points): from 7.9 min (3 steps) to 20 min (6 steps) on 16 vCPUs, summing to 69 min.", "VASP, LAK relaxation in a fixed cell for the elastic constants, 4 runs (36 atoms, 72 k-points): from 11 min (6 steps) to 27 min (8 steps) on 32 vCPUs, summing to 77 min.", "Together these used 60 vCPU-hours."]}}